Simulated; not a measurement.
{"formula": "LaTe", "space_group": "Fm-3m", "property": "relaxed structure and ground state", "method": {"name": "PBE", "program": "dft", "in_general": "The crystal is relaxed with density functional theory in a plane-wave PAW code, using PBE, a GGA functional, with spin. DFT starts from a learned potential's guess (PET-MAD or PET-OMat) where that lies near the starting structure, and from the starting structure too where the guess goes far. A few collinear magnetic orders are tried wherever a moment survives, and the relaxation keeps the starting symmetry unless such an order lowers it. All this is at 0 K, for perfectly ordered crystals, without zero-point energy, spin–orbit coupling, a Hubbard U or long-range dispersion forces."}, "structure": {"cell": {"a": 6.487}, "sites": [["La", "4a", 0, 0, 0], ["Te", "4b", 0.5, 0.5, 0.5]], "relaxed_in": "PBE", "starting_structure": "a measured one from the Crystallography Open Database", "before_relaxation": {"space_group": "Fm-3m", "cell": {"a": 6.436}, "sites": [["La", "4a", 0, 0, 0], ["Te", "4b", 0.5, 0.5, 0.5]]}}, "values": {"volume_Å3_per_atom": 34.12, "density_g_per_cm3": 6.49, "formation_energy_eV_per_atom": -1.589, "band_gap_eV": 0.0, "magnetic_order": "none"}, "measured": ["Measured at an unlisted temperature: a = 6.436 Å (Ramsey et al., Inorganic Chemistry 4, 1154, 1965; COD 4344351). The relaxed volume is 2.4% larger."], "notes_on_the_results": {"notes": ["Relaxed LaTe: space group Fm-3m, 2 atoms in the primitive cell, 34.12 Å³ per atom, 6.49 g/cm³", "Neighbours: La has 6 Te at 3.24 Å [LaTe₆ octahedron]. Te has 6 La at 3.24 Å.", "Formation energy: −1.589 eV per atom, from double hcp La (space group P6_3/mmc) and trigonal Te (space group P3_121).", "Magnetism: no moments. No lower state came from starting with parallel or opposed spins. The first, coarse run had moments, which died in the relaxation.", "Band gap (PBE): none, so it is a metal. The density of states at the Fermi level, averaged over about 0.1 eV, is 0.77 per eV per atom."]}, "run_times": {"this_calculation": ["PBE single point, 8 runs: from 3 s (2 atoms, 9×9×9 k-mesh, spin-polarised, light settings) to 5 s (4 atoms, 512 k-points, spin-polarised, light settings) on 4 vCPUs (Intel Xeon), summing to 33 s.", "PBE relaxation, 3 runs (2 atoms): from 8 s to 10 s (both of those: 11×11×11 k-mesh, spin-polarised, 4 steps) on 4 vCPUs (Intel Xeon), summing to 26 s.", "PBE single point with band energies (2 atoms, 9×9×9 k-mesh, bands at 108 k-points): 4 s on 4 vCPUs (Intel Xeon).", "Together these used 4.2 vCPU-minutes."]}}